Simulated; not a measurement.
{"formula": "MgZn7O8", "space_group": "P3m1", "property": "barrier to an ion's migration", "of": {"ion": "Mg", "charge": 2, "mechanism": "interstitial", "path": "the easiest"}, "method": {"name": "HSE06 in a supercell, on paths from nudged elastic bands in the learned potential PET-MAD", "program": "The DFT code, with UPET 0.3.1 and ASE 3.30 for the paths", "known_error": "In our tests on 21 barriers of charged defects in insulators, nearly all of them vacancies, HSE06 missed the measured one by 0.16 eV on average and was too low in 17, where r²SCAN missed by 0.13 eV."}, "notes": ["The barrier is the least energy, above the lowest form of one isolated interstitial, at which the hops that were found join into an endless path. The energy to make the interstitial, its binding to other defects, and zero-point motion are left out.", "The supercell has 48 atoms and repeats every 8.3 Å, with the crystal's lattice held. The interstitial is made by adding Mg²⁺, against a uniform background charge, so no polaron goes with it. The lattice is r²SCAN's, and HSE06's own could give another barrier. The potential has no notion of charge, so its own energies may be those of another charge.", "The potential's own figures and the hops' lengths come from structures that the learned potential PET-MAD relaxed and DFT didn't. The potential was trained on r²SCAN, and has no notion of charge.", "HSE06 samples the supercell's whole zone with one special k-point.", "The search follows a limited number of forms and hops, and can miss a lower path.", "Fixed settings of the search for hops, unless a run says otherwise: BFGS relaxes the defect's forms to 0.015 eV/Å or for 150 steps, whichever comes first. Each hop is first relaxed halfway along, in up to 5 of the roomiest ways past the atoms in between. Only hops that may bear on a barrier, and a few more, get a band, by one of those ways. Another way gets one only if its middle lies below that band's top, so a lower way can be missed. A band starts with 5 to 9 images between its ends, and has springs of 1 eV/Å² and the improved tangent. FIRE moves it to 0.3 eV/Å or for 25 steps, and then, with its top image climbing and looser limits for the others, to 0.04 eV/Å or for 80 steps. A band that passes a resting place is split there. A top image that hasn't settled is then moved on its own, by BFGS. A hop is given up if its ends relax to other places, if over 0.12 eV/Å is left on its top image, or if an atom jumps over 2.2 Å between images. In a larger cell BFGS relaxes each form and saddle to 0.01 eV/Å or for 110 steps, with a saddle kept from moving along its unstable mode, or along its band if none is found. It counts as lost there if its fastest atom's distance to one of its 4 nearest neighbours changes by over 0.3 Å. Any band still running 120 minutes into the search is stopped, and so is any relaxation at 180 minutes.", "Fixed settings of the denser bands in PET-MAD: up to 12 hops that still have no saddle, and may decide the easiest path or the barrier that was asked for, get such bands from two starts, and keep the lower. Those have 7 to 35 images between their ends, whatever number the run has set, and springs of 5 eV/Å². FIRE moves them whole for up to 250 steps, and only then do their top images climb, by BFGS. They are given up 220 minutes into the search, and in this potential the search's other two limits on time are 180 minutes longer than usual.", "Fixed settings of DFT's correction of a hop: it takes up to 10 quasi-Newton steps, which start from the potential's force constants and move no atom over 0.2 Å. They end once the next is predicted to change the energy by under 0.02 eV, or 0.06 after the last that is allowed, and that change is added. A saddle whose first forces reach 0.15 eV/Å (rms) is also tested by a step off it, if any step is left. HSE06 takes its own such steps after the semilocal functional's, from that one's geometry and force constants wherever it has settled the cell.", "The remaining notes are on the crystal's structure and ground state.", "The gap of an oxide of Zn, Cd, In or tetravalent Sn in r²SCAN is often half the real one."], "values": {"barrier_eV": 1.1, "path_crosses_the_crystal": "in the ab plane", "hops_calculated_in_DFT": [{"between": "form D and form D", "atoms_move_by_Å": [2.09, 2.09], "saddle_above_the_lowest_form_eV": 0.89}, {"between": "form A and form C", "length_Å": 3.21, "direction": "along a", "saddle_above_the_lowest_form_eV": 1.1}, {"between": "form C and form D", "length_Å": 2.66, "direction": "along c", "saddle_above_the_lowest_form_eV": 1.23}, {"between": "form A and form B", "length_Å": 2.64, "direction": "along c", "saddle_above_the_lowest_form_eV": 1.24}, {"between": "form D and form D", "length_Å": 3.13, "direction": "along a", "saddle_above_the_lowest_form_eV": 1.26}, {"between": "form C and form D", "length_Å": 4.12, "direction": "along ⟨101⟩", "saddle_above_the_lowest_form_eV": 1.29}, {"between": "form C and form C", "length_Å": 3.21, "direction": "along a", "saddle_above_the_lowest_form_eV": 1.29}, {"between": "form C and form D", "atoms_move_by_Å": [2.65, 2.09], "saddle_above_the_lowest_form_eV": 1.3}, {"between": "form C and form C", "atoms_move_by_Å": [2.65, 2.65], "saddle_above_the_lowest_form_eV": 1.3}, {"between": "form B and form D", "atoms_move_in_step": false, "atoms_move_by_Å": [3.8, 2.09], "saddle_above_the_lowest_form_eV": 1.32}, {"between": "form D and form D", "length_Å": 3.35, "direction": "along a", "saddle_above_the_lowest_form_eV": 1.32}, {"between": "form A and form D", "length_Å": 4.13, "direction": "along ⟨101⟩", "saddle_above_the_lowest_form_eV": 1.35}, {"between": "form A and form D", "length_Å": 4.13, "direction": "along ⟨101⟩", "saddle_above_the_lowest_form_eV": 1.35}, {"between": "form C and form D", "length_Å": 2.54, "direction": "along c", "saddle_above_the_lowest_form_eV": 1.35}, {"between": "form B and form C", "length_Å": 4.14, "direction": "along ⟨101⟩", "saddle_above_the_lowest_form_eV": 1.38}, {"between": "form B and form C", "length_Å": 4.11, "direction": "along ⟨101⟩", "saddle_above_the_lowest_form_eV": 1.38}, {"between": "form B and form D", "length_Å": 3.21, "direction": "along a", "saddle_above_the_lowest_form_eV": 1.42}, {"between": "form C and form D", "length_Å": 4.05, "direction": "along ⟨101⟩", "saddle_above_the_lowest_form_eV": 1.49}, {"between": "form A and form B", "length_Å": 2.56, "direction": "along c", "saddle_above_the_lowest_form_eV": 1.53}, {"between": "form C and form C", "length_Å": 3.27, "direction": "along a", "saddle_above_the_lowest_form_eV": 1.7}], "energy_above_the_lowest_form_eV": {"form A": 0.0, "form B": 0.03, "form C": 0.14, "form D": 0.21}, "neighbours_of_the_moving_ion": {"at_the_limiting_saddle": "3 O at 1.88 to 2.00 Å and 4 Zn at 2.55 to 2.88 Å", "nearest_other_atom_there": "O at 2.56 Å", "nearest_O_there_had_they_not_moved": "1.59 to 2.17 Å"}, "by_the_learned_potential_alone": {"barrier_without_size_correction_eV": 0.92, "energies_along_the_limiting_hop_without_size_correction_eV": [0.0, 0.47, 0.92, 0.62, 0.27, 0.63, 0.9, 0.54, 0.15], "limiting_hop_bows_by_Å": 1.2}}, "structure": {"cell": {"a": 6.478, "c": 5.199}, "sites": [["Mg", "1a", 0, 0, 0], ["Zn", "1b", "1/3", "2/3", 0.4987], ["Zn", "3d", 0.5007, 0.4993, 0.998], ["Zn", "3d", 0.8332, 0.1668, 0.5005], ["O", "1a", 0, 0, 0.3792], ["O", "1b", "1/3", "2/3", 0.8799], ["O", "3d", 0.5001, 0.4999, 0.3796], ["O", "3d", 0.8342, 0.1658, 0.8809]], "relaxed_in": "r²SCAN", "starting_structure": "a calculated one from the Materials Project"}, "ground_state": {"method": "r²SCAN", "program": "dft", "energy_above_hull_meV_per_atom": 12, "magnetic_order": "none"}, "notes_on_the_results": {"notes": ["As the potential relaxes it in this supercell, without DFT, the interstitial can rest in several forms. Form A is at (0.67, 0.33, 0.65), with 6 O at 2.02 to 2.21 Å and 6 Zn at 2.45 to 2.71 Å. Form B, which is 0.05 eV higher, is at (0.67, 0.33, 0.15), with 6 O at 2.03 to 2.19 Å and 6 Zn at 2.44 to 2.72 Å. Form C, which is 0.16 eV higher, is at (0.17, 0.34, 0.64), with 6 O at 2.03 to 2.20 Å and 5 Zn at 2.43 to 2.72 Å. Form D, which is 0.29 eV higher, is at (0.17, 0.34, 0.15), with 6 O at 2.00 to 2.22 Å, 5 Zn at 2.44 to 2.71 Å and 1 Mg at 2.47 Å.", "For the interstitial, DFT's energy is that of a structure which the potential relaxed and DFT didn't, since DFT's forces on it were already small.", "The barrier isn't corrected for the strain between the defect and its periodic copies, which is often worth 0.1 eV. The potential's correction, from a cell of 192 atoms (14.0 Å), wasn't applied, since not every form and saddle could be followed into that cell. The potential's own barrier is about the same in both cells, at 0.92 and 0.95 eV.", "In the potential, and before any correction for the cell's size, the limiting hop has a resting place on the way, 0.65 eV below the saddle.", "For comparison, r²SCAN by the DFT code puts the limiting saddle 1.04 eV above the same form of the interstitial, in the same supercell, where HSE06 has 1.10. r²SCAN's forces were already small for the interstitial, which it left as the potential had relaxed it.", "On the interstitial as the potential had relaxed it, HSE06 found forces of 0.09 eV/Å (rms), for which the change from relaxing, under 0.02 eV, was only estimated. On the saddle as r²SCAN had relaxed it, HSE06 found forces of 0.05 eV/Å (rms), for which the change from relaxing, under 0.02 eV, was only estimated.", "Of 22 candidate hops, the potential has a finished band for each. With no correction for the cell's size, it has the limiting hop's top at 0.92 eV. The lowest hops that this calculation left to the potential are one from form C to form D, in which 2 atoms move, but not in step, by 3.84 and 2.09 Å, with its top at 1.29 eV; one from form C to form D, of 4.16 Å along ⟨101⟩, at 1.29 eV.", "HSE06's barrier was sought only for the easiest path. In the semilocal functional, the easiest path takes 1.04 eV, and joining hops into one network in all three directions takes 1.29 eV, by a calculation that rests partly on structures which only the potential relaxed.", "In the supercell the potential has 0.92 eV for the saddle that limits its own easiest path, and on the same structures, with no atom moved, a second potential, PET-OMat, has 0.98 eV."]}, "run_times": {"this_property": ["HSE06 single point, 37 runs: from 14 s (16 atoms, 36 k-points) to 32 s (49 atoms, 1 k-point, charged cell) on 16 vCPUs (AMD EPYC), summing to 14 min.", "r²SCAN single point, 69 runs: from 8 s to 28 s (both of those: 49 atoms, 1 k-point, charged cell) on 4 vCPUs (AMD EPYC), summing to 13 min.", "The learned potential PET-MAD, relaxations and nudged elastic bands for an interstitial's hops, then single points of the smaller cell in PET-OMat (49 atoms, at least 22 paths, minima and saddles relaxed again with 193 atoms): 73 min on 16 vCPUs (Intel Xeon).", "The learned potential PET-MAD, finite-difference Hessian to precondition DFT's steps, 24 runs (49 atoms): 29 to 59 s each on 4 vCPUs, summing to 17 min.", "Together these used 25 vCPU-hours."]}}